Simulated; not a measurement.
{"property": "adsorption energy", "adsorbate": "AlMe3", "adsorbate_name": "trimethylaluminium", "adsorbate_formula": "C3H9Al", "surface": "bare θ-TaN(0001), ending in Ta", "series": ["Adsorption of the methylaluminium chlorides on bare θ-TaN(0001), ending in Ta, changing the number of Cl", "Adsorption of compounds of Al on bare θ-TaN(0001), ending in Ta, changing the ligands", "Adsorption of the compounds MMe3 on bare θ-TaN(0001), ending in Ta, changing the central atom M", "Adsorption of AlMe3 on the bare close-packed faces of TiN, TaN and WC, changing the compound"], "definition": "The energy of the slab with one adsorbate, less those of the relaxed clean slab and the free adsorbate, so that a negative one means binding. It has no zero-point, thermal or spin–orbit term.", "method": "Plane-wave PAW DFT, with a dipole correction and Gaussian smearing of 0.2 eV, extrapolated to none. r²SCAN+rVV10 relaxed the slabs at a cutoff of 570 eV with a shifted 2×2 mesh, and their energies are single points with a shifted 3×3 mesh. rev-vdW-DF2 and vdW-DF2 each relaxed the lowest structure and its references again, with no search of its own (so a looser form may be lower in it) and with the slab scaled to its own lattice, at 510 eV (570 for vdW-DF2). The free adsorbate is in a box, at Γ with 0.01 eV of smearing, relaxed from a conformer that the learned potential OrbMol chose. The DFT code's cutoffs are the middle of a smooth edge, and its single points have its search for lower electronic states. The slab's runs have no spin.", "slab": "The slab was cut from the bulk crystal, with 7 atomic layers, and Ta outermost on both sides. The lowest 3 are held at the bulk's places. Its cell has 48 Ta and 36 N, and one adsorbate on one side, which is 1.12 per nm².", "search": "The learned potential PET-MAD with D3 and another learned potential proposed poses from 240 starts and 48 further moves. DFT took a few steps in 13 trials, and went on to relax 5. The search was for the whole molecule, and didn't look for its reactions, whose products may lie much lower. Starts were put in contact, so a barrier may lie between the gas and a structure here.", "known_errors": "Against 5 measured energies of small molecules on RuO₂, IrO₂ and TiN, r²SCAN+rVV10 failed our check. It missed them by 0.47 eV on average (41% of their mean), mostly binding too strongly. The other methods' errors in the energies were 31% in rev-vdW-DF2, 17% in vdW-DF2 and 36% in RPBE. None of those adsorbates had Al. Against the RPA on its own structures, on Cu, Ru, Mo and TiN, r²SCAN+rVV10 bound molecules more strongly by 0.42 eV on average (44%, in 38 cases), and atoms and radicals by 0.45 eV (12%, in 17). rev-vdW-DF2 did so by 21% and 13%. In 70 random cases, two searches that were at least as thorough as this one differed by over 0.05 eV in five (by up to 1.2 eV, or about 50%), and in a sixth only one of them found a minimum with the molecule whole. So a lower structure is missed in a few per cent or more. In 25 cases, 1.3 to 2 times the area moved the energy by 0.02 eV on average (1%), and 0.19 at most. On ten metallic faces two more held layers moved CO's and O's energies by 0.06 eV on average (2%), and by 0.13 at most.", "notes": ["θ-TaN has the structure of WC, and isn't the usual hexagonal phase, ε. Barrier films are mostly cubic or amorphous.", "The energies count from a single molecule, but its vapour can be largely dimers or larger clusters, from which it would bind less strongly.", "The energies here count from a higher, metastable form."], "adsorption_energy_eV": {"r²SCAN+rVV10": -2.59, "rev-vdW-DF2": -2.19, "vdW-DF2": -1.14}, "agreement": "The 3 functionals agree on the sign. They span 1.45 eV, or 56% of r²SCAN+rVV10's value.", "the_same_from_half_of_Al2Me6_eV": {"r²SCAN+rVV10": -2.03, "rev-vdW-DF2": -1.74, "vdW-DF2": -0.93}, "lower_product_from_another_start": {"about": "So in r²SCAN+rVV10 the whole adsorbate is at best metastable. The barrier to this wasn't calculated and may be high, and other products may lie lower.", "binding": "It is split into C3H8Al (bonded to the surface's Ta) and H (bonded to the surface's Ta). Within the adsorbate 1 C–H bond opened.", "energy_from_the_same_zero_eV": {"r²SCAN+rVV10": -4.61, "rev-vdW-DF2": -4.03, "vdW-DF2": null}, "why_null": {"vdW-DF2": "It didn't keep this form in that functional. It is split into C2H6Al (bonded to the surface's Ta), CH2 (bonded to the surface's Ta) and H (bonded to the surface's Ta). Within the adsorbate 1 Al–C and 1 C–H bonds opened."}}, "log10_of_the_desorption_rate_per_s": {"about": "Only an estimate, which takes the binding energy for the barrier. Its prefactor of 1e16 per second is assumed, and could be off by two or three powers of ten. Each 0.1 eV of error in the energy is about another, and r²SCAN+rVV10 mostly binds too strongly, so the true rate is probably higher, and may lie outside the range. A reaction may come first.", "150 °C": {"r²SCAN+rVV10": -15, "range_over_the_functionals": [-15, 2]}, "300 °C": {"r²SCAN+rVV10": -7, "range_over_the_functionals": [-7, 6]}}, "in_r²SCAN+rVV10": {"geometry": {"about": "A bond here is a distance within 0.4 Å of the sum of two covalent radii, or 0.3 Å with H.", "binding": "Its Al is bonded to 3 Ta of the surface; 3 of its C are each bonded to 1 Ta of the surface; 3 of its H are each bonded to 1 Ta of the surface.", "bonds_to_the_surface": {"adsorbate Al (which had bonds to 3 C) to surface Ta (which had 3 N among its neighbours)": {"ang": [2.75, 2.76, 2.76], "bond_index_ICOBI": [0.3, 0.3, 0.3]}, "adsorbate C (which had bonds to 1 Al and 3 H) to surface Ta (which had 3 N among its neighbours)": {"ang": [2.58, 2.6, 2.6], "bond_index_ICOBI": [0.27, 0.26, 0.26]}, "adsorbate H (which had bonds to 1 C) to surface Ta (which had 3 N among its neighbours)": {"ang": [2.15, 2.17, 2.17], "bond_index_ICOBI": [0.09, 0.09, 0.09]}}, "height_of_its_lowest_Al_over_the_outermost_Ta_ang": 2.2, "its_most_changed_bonds_free_and_adsorbed_ang": {"Al–C": [[1.953, 2.009], [1.953, 2.007], [1.953, 2.007]], "C–H": [[1.095, 1.139], [1.095, 1.135], [1.095, 1.135], [1.092, 1.094]]}, "angles_free_and_adsorbed_deg": {"at its bonded Al": [[120.0, 120.0, 120.0], [115.0, 115.0, 115.8]]}, "largest_move_in_the_slab_but_for_H_ang": {"Ta": 0.08}, "shortest_distance_to_its_periodic_images_ang": 5.78}, "parts_of_the_energy_eV": {"straining_the_slab": 0.19, "straining_the_adsorbate": 0.59, "between_its_periodic_images_without_the_slab": 0.0, "joining_the_two_in_those_shapes": -3.37}, "rVV10's_term_within_the_whole_eV": -0.57, "bader_charges_e": {"warning": "Some basins in these runs were ill defined or lay off the nuclei, so these charges are less sure than usual.", "net_on_the_adsorbate's_atoms": -0.57, "at_its_closest_bonds_before_and_after": {"adsorbate Al (which had bonds to 3 C)": [2.35, 1.87], "adsorbate C (which had bonds to 1 Al and 3 H)": [-0.75, -0.8], "adsorbate H (which had bonds to 1 C)": [-0.01, -0.06], "surface Ta (which had 3 N among its neighbours)": [0.79, 0.92]}}, "dipole_of_the_free_adsorbate_debye": 0.0, "work_function_clean_and_covered_eV": [5.23, 4.17], "d_band_centre_of_the_clean_site_from_the_fermi_level_eV": {"Ta": 1.42}, "other_relaxed_structures": [{"binding": "Its Al is bonded to 3 Ta of the surface; 2 of its C are each bonded to 1 Ta of the surface; 2 of its H are each bonded to 1 Ta of the surface.", "closest_bonds": ["adsorbate Al (which had bonds to 3 C) to surface Ta (which had 3 N among its neighbours), 2.79 Å", "adsorbate Al (which had bonds to 3 C) to surface Ta (which had 3 N among its neighbours), 2.79 Å"], "energy_from_the_same_zero_eV": -2.54}], "structure": {"about": "In Å, from the slab's nearest atom, with z along the outward normal.", "cell_ang": [[10.15, 0.0, 0.0], [-5.075, 8.79, 0.0], [0.0, 0.0, 30.0]], "adsorbate": ["Al 0.86 1.50 2.15", "C -0.13 3.18 2.60", "H -0.56 3.95 1.88", "H 0.55 3.79 3.20", "H -1.00 2.90 3.19", "C -0.12 -0.21 2.57", "H -0.56 -0.96 1.84", "H -0.99 0.07 3.17", "H 0.56 -0.83 3.17", "C 2.82 1.48 2.60", "H 3.69 1.49 1.88", "H 3.01 2.37 3.20", "H 3.01 0.58 3.19"], "nearest_atoms_of_the_slab": ["Ta 0.00 0.00 0.00", "Ta 0.00 3.00 0.00", "Ta 2.60 1.50 0.00", "Ta -2.55 -1.43 -0.07", "Ta 0.03 -2.92 -0.07", "Ta -2.54 4.44 -0.07", "Ta 5.12 0.02 -0.07", "Ta 0.03 5.92 -0.07", "Ta 5.11 2.99 -0.07", "N 0.87 1.50 -1.48", "N -1.67 0.03 -1.53", "N 0.87 -1.43 -1.53", "N -1.67 2.97 -1.53", "N 3.41 0.04 -1.53", "Ta -2.55 1.50 -0.08", "Ta 2.58 -1.46 -0.08", "N 0.87 4.43 -1.53", "N 3.41 2.97 -1.53", "Ta 2.57 4.46 -0.08"]}}, "as_the_other_functionals_relaxed_it": {"rev-vdW-DF2": {"lattice_longer_by_percent": 0.3, "bond_from_its_Al_to_Ta_ang": 2.77}, "vdW-DF2": {"lattice_longer_by_percent": 2.7, "binding": "Its Al is bonded to 3 Ta of the surface; 3 of its C are each bonded to 1 Ta of the surface.", "bond_from_its_Al_to_Ta_ang": 2.85}}, "orbital_levels_from_the_vacuum_eV": {"about": "An empty level within 1.2 eV of the vacuum is left out.", "r²SCAN+rVV10": {"free_adsorbate": {"highest_filled": -6.51}}}, "runs_below": "They are those on the slab with its adsorbate, and any that ran out of memory. The references' had like inputs, and are left out with their warnings. The first steps were stopped after six on purpose, which the DFT code can call a failure.", "run_times": ["relaxations with a learned potential, and not DFT (97 atoms): 41 s on one shared H100.", "search for poses with the learned potential PET-MAD-S 1.6.0 and D3 (97 atoms): 618 s on 16 vCPUs (Intel Xeon).", "r²SCAN+rVV10 first steps from several poses in the DFT code, 4 runs (97 atoms): 660 to 1,090 s each on 8 vCPUs (AMD EPYC).", "r²SCAN+rVV10 relaxation, 3 runs (97 atoms): 143 to 829 s each on 8 vCPUs (AMD EPYC).", "run in the DFT code that needed more memory, 3 runs: 50 to 975 s each on 8 vCPUs (AMD EPYC).", "r²SCAN+rVV10 single point (97 atoms): 579 s on 16 vCPUs (AMD EPYC).", "r²SCAN+rVV10 single point, 2 runs (97 atoms): 671 to 941 s each on 8 vCPUs (AMD EPYC).", "rev-vdW-DF2 relaxation, 2 runs (97 atoms): 127 to 586 s each on 8 vCPUs (AMD EPYC).", "rev-vdW-DF2 single point, 2 runs (97 atoms): 149 to 236 s each on 8 vCPUs (AMD EPYC).", "vdW-DF2 relaxation, 2 runs (97 atoms): 322 to 1,079 s each on 8 vCPUs (AMD EPYC).", "vdW-DF2 single point, 2 runs (97 atoms): 206 to 266 s each on 8 vCPUs (AMD EPYC)."]}